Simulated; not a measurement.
{"material": "amorphous SiO₂/largely crystalline HfO₂ with an oxide layer of 50% Li and 50% Lu", "family": "dipole layers between amorphous silica and largely crystalline hafnia", "design": {"dopant": "Li", "codopant": "Lu", "share": 50}, "added_cations_1e14_per_cm2": {"Li": 3.63, "Lu": 3.63}, "method": "Learned potentials made this structure. NEP89 quenched the two films, and PET-MAD relaxed them, and then, with every mass set to 25 u, melted the middle of the stack at 5000 K, held it at 3200 K for 4.5 ps, cooled it to 1400 K in 9 ps and then to 100 K, and relaxed it. r²SCAN at 500 eV (PAW, Γ point, dipole correction) then relaxed it for up to 12 steps, towards 0.12 eV/Å. Atoms tagged 0 stayed where the potentials put them, and those tagged 2 moved as one body. The undoped stacks' and crystalline oxides' values were calculated beforehand in the DFT code, with the same PAW files. A threshold shift is the vacuum step of a blank, which is the same stack with a layer of HfO₂, less this stack's.", "check_against_measurements": "This method missed its check: for six elements, differences between mean shifts were 0.32 V off, where 0.25 was allowed and predicting no change gives 0.44. That supports a large change's direction, and not its size. The other quantities are unchecked. No measured shift was compared for Li. No measured shift was compared for Lu.", "limits": "There is no silicon channel, gate metal or fixed charge, and the layer was put at the interface by hand. The potentials have no explicit long-range electrostatics. PET-MAD's energies favour large dipoles more than r²SCAN's do, so it probably exaggerates differences between layers. The slab's free faces can set its gap. The melt's height is fixed by an assumed volume for each oxide, which the added thickness mostly repeats.", "note": "This is one small glass. Its step scatters from glass to glass by 0.6 to 1.2 V, depending on the layer, so only the mean of many is a prediction. A state's shares are as the DFT code divides it among the atoms, and another division would give other shares.", "zero_of_the_shifts": "The blank only adds HfO₂ to HfO₂, which should shift nothing, yet its vacuum step lies 0.26 ± 0.05 V from that of the stack with no layer, for an unknown cause. So the zero of these shifts is unsure by about that much, and those from the blank were mostly more negative than the measured ones.", "threshold_shift_of_all_cells_V": {"mean": -0.632, "standard_error": 0.084, "cells": 128, "mean_from_the_stack_with_no_layer": -0.367}, "r2SCAN": {"vacuum_step_hafnia_less_silica_eV": -1.398, "slab_gap_eV": 4.265, "highest_filled_state_shares": {"O": 0.9, "Si": 0.0, "Hf": 0.04, "Li": 0.0, "Lu": 0.05}, "lowest_empty_state_shares": {"O": 0.39, "Si": 0.0, "Hf": 0.61, "Li": 0.0, "Lu": 0.0}, "threshold_shift_V": 0.631, "largest_force_left_eV_per_angstrom": 0.274, "dopants": {"Li": {"effective_coordination_number": 3.09, "oxygen_bond_angstrom": 1.95, "share_of_its_oxygens_on_Si": 0.42, "share_of_its_oxygens_on_Hf": 0.67}, "Lu": {"effective_coordination_number": 5.15, "oxygen_bond_angstrom": 2.199, "share_of_its_oxygens_on_Si": 0.72, "share_of_its_oxygens_on_Hf": 0.44}}, "Si_O_Si_bridges": 42, "oxygens_on_one_Si": 13, "O_O_bonds": 0}, "structure_from_the_learned_potentials": {"cell_angstrom": [10.5, 10.5, 28.0], "elements": "O Si Si O O Si Si O O Si O O O O O O Si Si O O O O O Si O O O O O Si O O Si Si Si O O O O O Si O Si O O Si O Si O O O O O O Si Si Si O Si O Si O O O O O Si Si Si O O O O O Hf O O O O O Hf O Hf O Hf O O O O Hf O O O O O Hf O Hf Hf O Hf O O Hf Hf O O O O Hf O O Hf O O Hf Hf O Hf Hf O Hf Hf O O O Hf O O O O Hf O Hf O O Hf Hf O O O O O O Li Lu O O O O O Li Li Lu O Lu O O Lu Li", "tags": "1000100101101101111100110000111110100111001011001001100111001011001001112222122121212212112222211222212112121122122112121111112121122112221111111111111111111111", "positions_angstrom": [[10.256, 6.604, 10.588], [0.858, 0.258, 6.407], [0.683, 7.931, 6.059], [0.767, 7.976, 7.69], [7.886, 3.038, 13.42], [5.648, 7.048, 6.314], [1.409, 3.101, 6.472], [4.107, 6.609, 13.231], [6.904, 7.275, 5.262], [1.694, 3.012, 12.306], [8.208, 3.206, 10.866], [8.52, 2.298, 7.935], [3.293, 2.797, 12.537], [5.636, 1.582, 12.523], [2.857, 6.079, 7.779], [0.507, 6.367, 17.301], [2.315, 9.839, 11.441], [4.327, 1.83, 11.659], [9.164, 0.349, 13.634], [1.944, 9.225, 10.0], [10.346, 3.455, 6.214], [1.143, 9.414, 5.525], [0.782, 2.086, 13.315], [8.881, 2.442, 9.554], [4.306, 6.373, 5.658], [8.108, 4.556, 6.713], [7.948, 8.412, 7.346], [8.141, 2.042, 5.462], [9.022, 1.0, 10.199], [5.655, 3.969, 10.128], [9.883, 8.851, 9.37], [3.238, 6.832, 10.514], [3.97, 7.451, 11.827], [8.178, 8.204, 5.726], [6.692, 8.8, 10.849], [1.36, 10.481, 7.93], [1.685, 6.778, 5.531], [1.503, 2.419, 10.769], [6.367, 9.437, 9.354], [0.938, 10.256, 12.2], [8.206, 0.493, 6.015], [6.148, 6.028, 7.462], [7.112, 4.423, 12.902], [6.993, 0.261, 7.11], [1.049, 4.456, 12.489], [0.282, 0.552, 13.437], [1.627, 2.932, 8.059], [8.802, 3.104, 6.538], [10.132, 3.593, 9.5], [5.395, 8.51, 7.043], [6.852, 3.969, 8.964], [6.058, 4.469, 11.644], [4.567, 4.952, 9.466], [9.749, 0.4, 6.529], [2.838, 5.842, 6.185], [1.24, 3.388, 9.511], [9.17, 7.39, 9.731], [5.414, 7.926, 11.349], [6.639, 9.308, 7.778], [1.596, 1.596, 5.839], [0.554, 9.31, 15.707], [2.412, 4.269, 5.899], [7.037, 9.86, 11.963], [4.883, 2.542, 10.279], [9.667, 7.594, 5.536], [8.064, 9.692, 5.02], [3.162, 5.717, 9.353], [0.899, 9.18, 8.78], [7.376, 5.182, 8.03], [8.484, 6.149, 8.77], [8.243, 5.559, 12.746], [1.931, 4.79, 9.818], [4.634, 6.494, 21.168], [4.304, 8.243, 22.979], [3.156, 9.994, 22.553], [7.113, 4.744, 22.933], [1.087, 3.306, 17.056], [9.557, 8.246, 22.976], [7.156, 9.997, 20.974], [8.476, 4.874, 18.631], [0.492, 1.244, 21.447], [0.918, 7.982, 14.904], [5.748, 4.743, 21.455], [9.456, 9.403, 16.105], [3.158, 2.993, 22.551], [1.861, 4.749, 22.929], [7.184, 8.164, 14.708], [7.162, 6.488, 20.972], [4.216, 8.126, 15.683], [7.53, 9.971, 18.932], [4.632, 2.994, 21.16], [4.63, 9.996, 21.169], [9.883, 6.497, 21.163], [1.859, 1.244, 22.919], [9.556, 4.749, 22.98], [2.126, 9.844, 18.839], [3.199, 7.866, 18.496], [8.412, 6.494, 22.556], [5.747, 1.246, 21.458], [9.554, 1.24, 22.975], [8.41, 2.995, 22.561], [6.511, 9.884, 17.093], [1.906, 2.998, 20.967], [2.039, 3.09, 18.768], [4.84, 8.472, 17.554], [7.162, 2.994, 20.975], [6.236, 3.228, 17.071], [9.882, 2.998, 21.171], [3.865, 2.737, 17.93], [7.641, 3.267, 15.475], [9.876, 9.994, 21.158], [7.115, 8.244, 22.925], [10.029, 4.558, 17.268], [1.906, 9.991, 20.966], [1.911, 6.493, 20.967], [7.601, 2.78, 18.813], [7.277, 6.499, 18.885], [4.301, 1.248, 22.979], [5.113, 1.287, 17.063], [3.158, 6.493, 22.554], [3.988, 1.312, 15.56], [4.704, 4.651, 17.61], [1.739, 6.48, 18.864], [8.434, 8.164, 18.652], [8.938, 4.882, 15.608], [1.289, 9.501, 17.112], [0.497, 4.748, 21.452], [3.132, 5.002, 18.765], [1.863, 8.246, 22.923], [5.99, 6.566, 17.257], [0.788, 8.283, 19.388], [8.41, 9.993, 22.555], [7.112, 1.248, 22.934], [7.816, 9.924, 15.152], [5.96, 8.292, 19.334], [4.303, 4.74, 22.974], [0.496, 8.247, 21.448], [5.744, 8.245, 21.455], [0.657, 4.651, 19.326], [6.121, 1.303, 19.148], [5.941, 4.815, 19.312], [8.649, 1.078, 19.053], [6.851, 1.256, 15.353], [3.439, 0.5, 11.312], [10.096, 8.151, 17.849], [7.81, 1.278, 11.994], [2.984, 8.656, 12.334], [1.371, 1.201, 19.187], [0.976, 0.142, 14.855], [3.912, 5.461, 15.96], [7.879, 7.752, 10.625], [8.885, 6.357, 14.364], [5.202, 1.345, 14.228], [9.758, 4.856, 11.436], [8.772, 2.793, 17.094], [5.69, 6.674, 14.885], [6.37, 4.68, 14.384], [3.971, 10.299, 18.026], [2.71, 6.893, 14.856], [2.161, 1.693, 15.514]]}, "structure_after_r2SCAN": {"cell_angstrom": [10.5, 10.5, 28.0], "elements": "O Si Si O O Si Si O O Si O O O O O O Si Si O O O O O Si O O O O O Si O O Si Si Si O O O O O Si O Si O O Si O Si O O O O O O Si Si Si O Si O Si O O O O O Si Si Si O O O O O Hf O O O O O Hf O Hf O Hf O O O O Hf O O O O O Hf O Hf Hf O Hf O O Hf Hf O O O O Hf O O Hf O O Hf Hf O Hf Hf O Hf Hf O O O Hf O O O O Hf O Hf O O Hf Hf O O O O O O Li Lu O O O O O Li Li Lu O Lu O O Lu Li", "tags": "1000100101101101111100110000111110100111001011001001100111001011001001112222122121212212112222211222212112121122122112121111112121122112221111111111111111111111", "positions_angstrom": [[10.338, 6.446, 10.57], [0.858, 0.258, 6.407], [0.683, 7.931, 6.059], [0.767, 7.976, 7.69], [8.199, 2.498, 13.089], [5.648, 7.048, 6.314], [1.409, 3.101, 6.472], [3.851, 6.16, 12.855], [6.904, 7.275, 5.262], [1.871, 2.797, 12.436], [8.238, 3.143, 10.846], [8.52, 2.298, 7.935], [3.473, 2.586, 12.393], [5.802, 1.343, 12.023], [2.857, 6.079, 7.779], [0.961, 5.353, 16.514], [2.496, 9.739, 11.222], [4.42, 1.721, 11.344], [9.317, 0.031, 13.195], [2.095, 9.091, 9.819], [10.346, 3.455, 6.214], [1.143, 9.414, 5.525], [1.057, 1.745, 13.394], [8.935, 2.461, 9.512], [4.306, 6.373, 5.658], [8.108, 4.556, 6.713], [7.948, 8.412, 7.346], [8.141, 2.042, 5.462], [9.194, 0.982, 10.029], [5.601, 3.957, 10.02], [9.931, 8.773, 9.454], [3.103, 6.886, 10.374], [3.915, 7.281, 11.707], [8.178, 8.204, 5.726], [6.694, 8.504, 10.872], [1.36, 10.481, 7.93], [1.685, 6.778, 5.531], [1.347, 2.47, 10.892], [6.475, 9.347, 9.428], [1.096, 10.187, 11.865], [8.206, 0.493, 6.015], [6.148, 6.028, 7.462], [7.37, 3.865, 12.509], [6.993, 0.261, 7.11], [1.368, 4.271, 12.877], [0.413, 0.234, 13.206], [1.627, 2.932, 8.059], [8.802, 3.104, 6.538], [10.155, 3.623, 9.468], [5.395, 8.51, 7.043], [6.852, 3.969, 8.964], [6.075, 4.254, 11.539], [4.595, 5.059, 9.461], [9.749, 0.4, 6.529], [2.838, 5.842, 6.185], [1.256, 3.343, 9.526], [9.25, 7.271, 9.745], [5.432, 7.583, 11.226], [6.639, 9.308, 7.778], [1.596, 1.596, 5.839], [0.475, 8.549, 15.078], [2.412, 4.269, 5.899], [7.04, 9.406, 12.207], [4.758, 2.57, 9.995], [9.667, 7.594, 5.536], [8.064, 9.692, 5.02], [3.142, 5.706, 9.322], [0.899, 9.18, 8.78], [7.376, 5.182, 8.03], [8.518, 6.144, 8.72], [8.391, 5.126, 12.6], [2.008, 4.695, 9.884], [4.757, 5.553, 20.572], [4.427, 7.302, 22.383], [3.279, 9.053, 21.957], [7.236, 3.803, 22.336], [1.212, 2.354, 16.497], [9.68, 7.306, 22.38], [7.279, 9.056, 20.377], [8.604, 3.985, 18.144], [0.615, 0.303, 20.85], [0.904, 7.267, 14.237], [5.872, 3.802, 20.858], [9.337, 8.584, 15.187], [3.282, 2.052, 21.954], [1.984, 3.808, 22.333], [6.936, 7.308, 14.271], [7.285, 5.547, 20.375], [3.934, 7.016, 15.386], [7.562, 9.039, 18.291], [4.755, 2.053, 20.564], [4.753, 9.055, 20.572], [10.006, 5.556, 20.567], [1.982, 0.303, 22.323], [9.68, 3.808, 22.383], [2.102, 8.922, 18.211], [3.296, 7.058, 18.146], [8.535, 5.553, 21.96], [5.87, 0.305, 20.861], [9.678, 0.299, 22.378], [8.533, 2.054, 21.965], [6.437, 9.021, 16.506], [2.029, 2.057, 20.37], [2.154, 2.153, 18.208], [4.853, 7.592, 17.004], [7.285, 2.053, 20.378], [6.332, 2.314, 16.589], [10.005, 2.057, 20.574], [3.937, 1.804, 17.377], [7.745, 2.521, 15.058], [9.999, 9.053, 20.562], [7.238, 7.302, 22.328], [10.171, 3.647, 16.794], [2.029, 9.05, 20.37], [2.034, 5.552, 20.37], [7.663, 1.868, 18.271], [7.335, 5.571, 18.276], [4.424, 0.307, 22.382], [5.156, 0.378, 16.462], [3.282, 5.552, 21.958], [4.056, 0.525, 14.949], [4.786, 3.722, 17.025], [1.936, 5.578, 18.278], [8.484, 7.23, 17.93], [8.964, 4.204, 15.305], [1.026, 8.543, 16.596], [0.62, 3.807, 20.856], [3.278, 4.074, 18.25], [1.986, 7.305, 22.327], [5.96, 5.612, 16.716], [0.83, 7.281, 18.795], [8.533, 9.052, 21.959], [7.236, 0.307, 22.338], [7.644, 9.115, 14.328], [6.065, 7.369, 18.754], [4.426, 3.799, 22.377], [0.619, 7.306, 20.852], [5.868, 7.304, 20.858], [0.769, 3.77, 18.717], [6.175, 0.363, 18.595], [6.07, 3.852, 18.742], [8.683, 0.135, 18.417], [6.881, 0.482, 14.788], [3.517, 0.45, 10.932], [10.213, 7.242, 17.279], [7.941, 0.871, 11.721], [3.242, 8.677, 12.182], [1.409, 0.288, 18.632], [1.02, -0.512, 14.504], [3.91, 4.361, 15.363], [7.98, 7.596, 10.69], [8.553, 5.915, 14.333], [5.304, 0.654, 13.662], [10.08, 4.711, 11.526], [8.93, 1.95, 16.585], [5.424, 5.778, 14.335], [6.534, 3.934, 14.006], [3.89, 9.416, 17.345], [2.292, 5.701, 14.523], [2.239, 1.097, 15.168]]}, "run_times": ["melt and quench of 2 cells with the learned potential PET-MAD, 64 runs (160 atoms): 1,886 to 5,383 s each on 4 vCPUs (AMD EPYC, Intel Xeon).", "r²SCAN relaxation, 128 runs (160 atoms): 102 to 1,441 s each on 16 vCPUs (AMD EPYC, Intel Xeon).", "HSE06 single point, 4 runs (160 atoms): 375 to 519 s each on 16 vCPUs (AMD EPYC)."]}